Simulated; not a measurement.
{"formula": "PuP4O12", "space_group": "P-1", "property": "refractive index and optical absorption", "method": {"name": "r²SCAN by independent particles, moved to HSE06's gap, without excitons, local fields, phonons or spin–orbit coupling", "program": "dft", "known_error": "We have no test on magnets, and in our tests on 54 other crystals with direct gaps over 1.2 eV, it missed the refractive index measured below the gap by 3% on average."}, "notes": ["Spin–orbit coupling, which is left out, splits a partly filled f shell, and may change the gap and this spectrum markedly.", "The onsets share the error of HSE06's gap. We have no test on such magnets, and in our tests on four magnetic dioxides of actinides HSE06 missed the measured gap by 0.3 eV on average.", "Coordinates of k are in the reciprocal axes of the conventional cell.", "The remaining notes are on the crystal's structure and ground state.", "A partly filled 5f shell has several states in r²SCAN, and a calculation can end in one that is up to 0.1 eV per atom above the lowest, with another gap and another ranking of the magnetic orders. An order of the 5f electrons can distort a crystal far more here than it really does: in our tests it strained a cubic one by 3.5%.", "r²SCAN puts the filled 5f levels of plutonium too high and the empty ones too low, so the real gap may be much wider than r²SCAN's, as it was by 1.5 to 2 eV in our tests of three dioxides.", "r²SCAN can choose the wrong magnetic order, or give one to a crystal that really has none."], "caution": "Some of these results are doubtful; see the notes after them.", "structure": {"cell": {"a": 8.264, "b": 8.385, "c": 8.63, "alpha": 117.99, "beta": 118.33, "gamma": 90.44}, "sites": [["Pu", "2i", 0.2238, 0.2218, 0.4338], ["P", "2i", 0.0347, 0.4896, 0.7719], ["P", "2i", 0.2592, 0.7427, 0.2233], ["P", "2i", 0.2644, 0.0131, 0.7546], ["P", "2i", 0.4961, 0.7391, 0.7792], ["O", "2i", 0.0555, 0.3666, 0.2601], ["O", "2i", 0.086, 0.3652, 0.6224], ["O", "2i", 0.0919, 0.6421, 0.2178], ["O", "2i", 0.0926, 0.9749, 0.7614], ["O", "2i", 0.2198, 0.9163, 0.2263], ["O", "2i", 0.2256, 0.5916, 0.0007], ["O", "2i", 0.2538, 0.0782, 0.6183], ["O", "2i", 0.3332, 0.8278, 0.692], ["O", "2i", 0.3371, 0.2133, 0.2303], ["O", "2i", 0.3993, 0.5347, 0.6697], ["O", "2i", 0.444, 0.1632, 0.9846], ["O", "2i", 0.4494, 0.758, 0.3861]], "relaxed_in": "r²SCAN", "starting_structure": "a guess, made by putting other elements into another crystal's structure, and relaxing or resizing it with learned potentials"}, "values": {"refractive_index_at_long_wavelengths": 1.68, "electronic_permittivity": 2.83, "refractive_index_at_589_nm": 1.71, "refractive_index_at_589_nm_by_polarisation": {"at 38° from c": 1.67, "at 4° from a": 1.73, "at 11° from b": 1.74}, "birefringence_at_long_wavelengths": 0.062, "birefringence_at_589_nm": 0.077, "abbe_number": 28, "onset_of_direct_absorption_at_1_per_μm_eV": 3.42, "onset_above_band_gap_eV": 0.09, "onset_of_direct_absorption_at_10_per_μm_eV": 4.91, "direct_absorption_at_589_nm_per_μm": 0, "efficiency_of_an_ideal_solar_cell_0.5_μm_thick_by_direct_absorption_percent": 1.6}, "ground_state": {"method": "r²SCAN", "program": "dft", "energy_above_hull_meV_per_atom": 0, "magnetic_order": "ferromagnetic", "kind_of_order_is_decided_in_this_method": false}, "notes_on_the_results": {"notes": ["Every transition is moved up by 1.70 eV, which makes the least direct gap 3.34 eV, as in HSE06. That is also its band gap, to within 0.02 eV.", "The transition across r²SCAN's least direct gap, at the zone-boundary point k = (0, 0, 0.5), is forbidden or nearly so: its Kane energy 2|p|²/m is under 0.01 eV. No transition at that point up to 3.0 eV higher has a mean Kane energy of 1 eV.", "Some polarisation reaches 1 per μm at 3.39 eV, and at 3.69 eV all of them do, a spread of 0.30 eV. The first polarisation lies at 17° from b and the last at 48° from c, 89° apart.", "Up to 10 eV, the mean ε₂, smoothed by 0.1 eV, has peaks of 0.67 at 4.0 eV, 0.84 at 6.1 eV and 0.66 at 8.7 eV.", "The shift exceeds the gap that it corrects, so the strength of the absorption near the edge is uncertain. Where that absorption is strong, the index is uncertain too, even at long wavelengths. In a magnet one shift for all transitions is crude, and those within an ion's own shell, which colour many such crystals, are missing. With Pu, spin–orbit coupling could lower the edge by anything from almost nothing to about 1.2 eV, and no value from this spectrum is corrected for that. If p, d or f levels of Pu form a band edge, spin–orbit coupling mixes them, which can brighten a weak or forbidden transition, though not one that parity forbids, and can shrink the spread between polarisations. r²SCAN misplaces the f levels of Pu, so the transitions from or to them are unreliable.", "The remaining notes are on the crystal's structure and ground state.", "The crystal's relaxation began in space group C2/m with 34 atoms in the primitive cell, and didn't keep that symmetry.", "The ground state's moments on plutonium are the spins alone, without the orbital moments that spin–orbit coupling brings. The real moments on plutonium, and their order, may be quite different, or they may vanish.", "The magnetic order is undecided, since the lowest states are too close to rank with confidence.", "The gap depends on the order: in r²SCAN and on the same k-points, another state, with opposed spins and no net moment, has a gap that is 0.13 eV wider."]}, "run_times": {"this_property": ["HSE06 single point with band energies, 2 runs (34 atoms, 3×3×3 k-mesh, bands at 7 k-points, spin-polarised): 6.5 to 9.1 min each on 32 vCPUs (AMD EPYC).", "PBEsol+U single point, 2 runs (34 atoms, 8 k-points, spin-polarised): 19 to 71 s each on 4 vCPUs (AMD EPYC).", "PBEsol+U search for the lowest filling of the orbitals (34 atoms, 8 k-points, spin-polarised, light settings): 1.7 min on 4 vCPUs (AMD EPYC).", "r²SCAN single point with independent-particle optics, 2 runs (34 atoms, 5×5×5 k-mesh, spin-polarised): 17 min (1 k-point for the optics, 72 empty bands) and 34 min (121 empty bands, k·p interpolation between the k-points) on 16 vCPUs (Intel Xeon).", "Together these used 22 vCPU-hours."]}}